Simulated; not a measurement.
{"film": "amorphous In–Ga–Zn oxide (In:Ga:Zn = 1:4:1)", "defect": "none", "method": "Plane-wave PAW DFT in VASP 6.6.1, with the potentials In_d, Ga_d_GW, Zn, O and H, at 450 eV, in a periodic amorphous cell of about 72 metal atoms, made self-consistent at the one k-point (¼, ¼, ¼). Each run begins with a rough one in PBEsol, which in a charged cell gives a BRMIX warning, as it starts from neutral atoms. Every run is a single point at a structure that r²SCAN relaxed in our DFT code, in a cell that a learned potential had quenched. r²SCAN and LAK are meta-GGAs, and HSE06 is a screened hybrid. A shift is a core electron's binding energy, as XPS sees it, less its element's mean in the perfect cell. An initial-state shift has no hole, and is that of the depth of r²SCAN's 1s level, for the metals too. A shift with the hole comes from the cost in total energy of taking an electron from one atom's O 1s, In 3d, Ga 2p or Zn 2p shell and out of the cell, while the valence electrons relax, without spin, and the atoms and the other core electrons are held. That cost less the 1s level's depth is set against its mean over eight O, or two atoms of that metal, drawn at random from the perfect cell, and the difference is added to the initial-state shift. So a cell's drawn atoms of one element have the same mean shift in every method, and the methods' agreement on the metals is partly by construction. The crystals were relaxed in r²SCAN in VASP, and then run likewise. In, Ga and Zn count as bonded to O within 2.65, 2.35 and 2.5 Å, and to H within 2.45, 2.2 and 2.25, and H to O within 1.3.", "film's_making": "The film is modelled by 8 cubic, periodic and stoichiometric cells of 174 atoms, with no surface and no hydrogen of their own. A learned potential cooled each from a melt, at 10 K/ps from 1,900 to 700 K, at no pressure. r²SCAN relaxed the cells to zero pressure, though a cube keeps a shear stress of about 1 GPa, and aged them: it put a vacancy (neutral, and +2) or a proton at each O, or a hydride beside each metal atom, relaxed, undid that and relaxed again, and kept any form that was over 0.04 eV lower with no O–O or metal–metal bond. A wider search can still find lower ones. A sputtered or ALD film isn't made so, and its structure may differ.", "known_errors": "An initial-state shift can have the wrong sign beside a defect: in our first 450 or so defects, r²SCAN's hole added 0.4 to 1.0 eV at a hydroxyl, and took 0.3 to 1.0 eV from a metal with trapped electrons, 0.2 ± 0.1 from a hydride's metal and 0.1 ± 0.2 from an O beside a vacancy. Beside a charged defect that was alone, with no free carriers, the shifts would be roughly 0.2 eV higher for each positive charge and lower for each negative one, which can be 100% of them, and that isn't added. The few drawn atoms leave the zero of the shifts with a hole unsure by about 0.04 eV, or 8% of a shift of 0.5 eV. In five defects' cells, a cutoff of 600 eV or four k-points moved r²SCAN's shifts by at most 0.01 eV, or 2% of their mean size. Between gases, such shifts were within about 5% of those of PySCF with all electrons, though each metal had only two or three gases. No larger cell was tried, and no second code has repeated a film.", "lab_check": "Against hydroxyls' measured O 1s shifts in eight crystalline hydroxides and oxyhydroxides, r²SCAN's were 14% (0.16 eV) off on average, mostly too small, which passes our bar of 25%. LAK's and HSE06's were 12% off. In amorphous InGaZnO₄, ZnGa₂O₄ and ZnAl₂O₄, seven separations of O 1s from a metal's line, less the same in that metal's own oxide, were 92% (0.23 eV) off in r²SCAN, which misses that bar, though the sources themselves scatter by 0.1 to 0.3 eV. The shifts of metal–metal bonds in GaSe and InSe had the right sign and were 33% too small, but are too few for a test. No shift at a vacancy or a hydride was checked.", "series": "XPS shifts: perfect cells of amorphous In–Ga–Zn oxide (In:Ga:Zn = 1:4:1)", "cell": {"name": "cell 2", "atoms": "In12 Ga48 Zn12 O102", "side_Å": 12.82, "film's_density_g/cm³": 5.53}, "atoms": [{"line": "In 3d of atom 9", "neighbours": "O at 2.06, 2.11, 2.14, 2.20, 2.28 and 2.62 Å; nearest metal Ga at 3.01 Å", "initial-state_shift_in_r²SCAN_eV": -0.43, "shift_with_the_hole_eV": {"r²SCAN": -0.45, "LAK": -0.46, "HSE06": -0.46}}, {"line": "In 3d of atom 11", "neighbours": "O at 2.08, 2.13, 2.15, 2.21, 2.21 and 2.25 Å; nearest metal Ga at 2.82 Å", "initial-state_shift_in_r²SCAN_eV": -0.31, "shift_with_the_hole_eV": {"r²SCAN": -0.29, "LAK": -0.29, "HSE06": -0.28}}, {"line": "Ga 2p of atom 24", "neighbours": "O at 1.83, 1.85, 1.87 and 1.89 Å; nearest metal Zn at 3.06 Å", "initial-state_shift_in_r²SCAN_eV": -0.02, "shift_with_the_hole_eV": {"r²SCAN": -0.02, "LAK": -0.01, "HSE06": -0.02}}, {"line": "Ga 2p of atom 42", "neighbours": "O at 1.80, 1.81, 1.86 and 1.93 Å; nearest metal Ga at 2.98 Å", "initial-state_shift_in_r²SCAN_eV": 0.01, "shift_with_the_hole_eV": {"r²SCAN": 0.01, "LAK": 0.01, "HSE06": 0.02}}, {"line": "Zn 2p of atom 62", "neighbours": "O at 1.95, 2.02, 2.03, 2.10 and 2.33 Å; nearest metal Ga at 2.80 Å", "initial-state_shift_in_r²SCAN_eV": 0.08, "shift_with_the_hole_eV": {"r²SCAN": 0.09, "LAK": 0.11, "HSE06": 0.08}}, {"line": "Zn 2p of atom 66", "neighbours": "O at 1.97, 2.00, 2.01 and 2.02 Å; nearest metal Zn at 3.04 Å", "initial-state_shift_in_r²SCAN_eV": 0.03, "shift_with_the_hole_eV": {"r²SCAN": 0.01, "LAK": 0.0, "HSE06": 0.03}}, {"line": "O 1s of atom 87", "neighbours_(and_how_many_O_each_metal_has)": "Ga at 1.86 Å (4 O), Ga at 1.92 Å (5 O), In at 2.09 Å (5 O)", "initial-state_shift_in_r²SCAN_eV": 0.29, "shift_with_the_hole_eV": {"r²SCAN": 0.29, "LAK": 0.3, "HSE06": 0.31}}, {"line": "O 1s of atom 127", "neighbours_(and_how_many_O_each_metal_has)": "Ga at 1.85 Å (4 O), Ga at 1.86 Å (4 O), Ga at 1.97 Å (5 O)", "initial-state_shift_in_r²SCAN_eV": 0.11, "shift_with_the_hole_eV": {"r²SCAN": 0.19, "LAK": 0.18, "HSE06": 0.19}}, {"line": "O 1s of atom 136", "neighbours_(and_how_many_O_each_metal_has)": "Ga at 1.83 Å (4 O), Ga at 1.87 Å (5 O), Ga at 2.01 Å (6 O)", "initial-state_shift_in_r²SCAN_eV": -0.28, "shift_with_the_hole_eV": {"r²SCAN": -0.18, "LAK": -0.17, "HSE06": -0.21}}, {"line": "O 1s of atom 159", "neighbours_(and_how_many_O_each_metal_has)": "Ga at 1.80 Å (4 O), Ga at 1.92 Å (6 O), Ga at 1.93 Å (5 O)", "initial-state_shift_in_r²SCAN_eV": -0.56, "shift_with_the_hole_eV": {"r²SCAN": -0.4, "LAK": -0.43, "HSE06": -0.41}}, {"line": "O 1s of atom 164", "neighbours_(and_how_many_O_each_metal_has)": "Ga at 1.83 Å (4 O), Ga at 1.92 Å (4 O), Ga at 2.15 Å (5 O)", "initial-state_shift_in_r²SCAN_eV": 0.22, "shift_with_the_hole_eV": {"r²SCAN": 0.12, "LAK": 0.13, "HSE06": 0.12}}, {"line": "O 1s of atom 165", "neighbours_(and_how_many_O_each_metal_has)": "Ga at 1.87 Å (4 O), Ga at 2.04 Å (6 O), In at 2.08 Å (5 O)", "initial-state_shift_in_r²SCAN_eV": -0.02, "shift_with_the_hole_eV": {"r²SCAN": -0.19, "LAK": -0.18, "HSE06": -0.19}}, {"line": "O 1s of atom 166", "neighbours_(and_how_many_O_each_metal_has)": "Ga at 1.86 Å (4 O), Ga at 1.88 Å (4 O), Ga at 1.92 Å (4 O)", "initial-state_shift_in_r²SCAN_eV": 0.36, "shift_with_the_hole_eV": {"r²SCAN": 0.46, "LAK": 0.46, "HSE06": 0.47}}, {"line": "O 1s of atom 170", "neighbours_(and_how_many_O_each_metal_has)": "Ga at 1.95 Å (5 O), Ga at 1.99 Å (5 O), Ga at 2.01 Å (5 O), Ga at 2.08 Å (6 O)", "initial-state_shift_in_r²SCAN_eV": 0.41, "shift_with_the_hole_eV": {"r²SCAN": 0.25, "LAK": 0.23, "HSE06": 0.25}}], "initial-state_shifts_of_all_its_atoms_in_r²SCAN_eV": {"In": {"atoms": 12, "standard_deviation": 0.32, "least": -0.43, "most": 0.49, "mean_by_neighbours,_where_three_or_more_have_them": {"the 7 with 5 O": 0.08, "the 4 with 6 O": -0.26}}, "Ga": {"atoms": 48, "standard_deviation": 0.27, "least": -0.65, "most": 0.55, "mean_by_neighbours,_where_three_or_more_have_them": {"the 28 with 4 O": 0.01, "the 16 with 5 O": 0.04, "the 4 with 6 O": -0.23}}, "Zn": {"atoms": 12, "standard_deviation": 0.25, "least": -0.39, "most": 0.4, "mean_by_neighbours,_where_three_or_more_have_them": {"the 7 with 4 O": 0.04, "the 5 with 5 O": -0.05}}, "O": {"atoms": 102, "standard_deviation": 0.39, "least": -0.94, "most": 1.29, "mean_by_neighbours,_where_three_or_more_have_them": {"the 19 with Ga2Zn": -0.14, "the 4 with Ga2Zn2": 0.3, "the 21 with Ga3": 0.1, "the 3 with Ga3Zn": 0.79, "the 4 with Ga4": 0.07, "the 7 with In2Ga": -0.45, "the 3 with In2Ga2": 0.26, "the 22 with InGa2": -0.03, "the 4 with InGa2Zn": -0.03, "the 3 with InGaZn2": 0.3}}}, "mean_binding_energy_of_O_1s_less_a_metal_line's,_less_the_same_in_its_crystalline_oxide_eV": {"In 3d, against In₂O₃": {"r²SCAN": 0.28, "LAK": 0.31, "HSE06": 0.28}, "Ga 2p, against β-Ga₂O₃": {"r²SCAN": -0.16, "LAK": -0.13, "HSE06": -0.15}, "Zn 2p, against ZnO": {"r²SCAN": -0.11, "LAK": -0.09, "HSE06": -0.07}}, "mean_seconds_for_one_hole_on_16_vCPUs,_with_the_last_two_starting_from_r²SCAN's_orbitals": {"the start in PBEsol": 309, "r²SCAN": 466, "LAK": 461, "HSE06": 3141}, "run_times": ["r²SCAN ground state, with core levels and field gradients, in VASP (174 atoms): 726 s on 16 vCPUs (AMD EPYC).", "single points with a core hole in r²SCAN, then LAK, then HSE06, in VASP, 14 runs (174 atoms): 3,182 to 5,528 s each on 16 vCPUs (AMD EPYC, Intel Xeon).", "LAK ground state, with core levels and field gradients, in VASP (174 atoms): 1,434 s on 16 vCPUs (AMD EPYC).", "HSE06 ground state, with core levels and field gradients, in VASP (174 atoms): 3,941 s on 16 vCPUs (AMD EPYC)."]}